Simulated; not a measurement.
{"formula": "BiO(IO3)", "space_group": "Pca2_1", "property": "point defect", "of": {"defect": "interstitial Li"}, "method": {"name": "r²SCAN+rVV10 supercell at one k-point, searched from several starting structures in PBEsol, corrected for its size, and set against HSE06's band edges", "program": "VASP 6.6.1, with our DFT code for the band edges and the permittivity, and pydefect 0.10.1 for the correction"}, "notes": ["Charges from +1 to −1 were calculated, in a supercell of 96 atoms whose images lie 11.4 Å apart. There, at one mean-value k-point, away from Γ, VASP relaxed six defect structures with PBEsol, and then, with r²SCAN+rVV10, the best at each charge that the defect held. A relaxation stops, often at its first step in the second functional, once it is predicted to gain under 4 meV more in the first or 8 meV in the second, and that gain is counted. One that runs out of steps may have up to 50 meV left. The size correction (after Kumagai and Oba) uses a static permittivity of 17 to 41 by axis.", "Only its likeliest places were calculated, so a lower one may have been missed. Only the nearest neighbours are listed, so longer bonds may be left out. In such a compound of Bi, HSE06's gap may be too wide as well as too narrow, and the levels' depths err with it. The edges' error also passes into the formation energies of charged states, and of those with a shallow or localised carrier.", "The remaining notes are on the crystal's structure and ground state.", "Without spin–orbit coupling, a wide gap in r²SCAN+rVV10 of an oxide of Bi is typically within about 10% of the measured edge of absorption.", "With spin–orbit coupling a gap in r²SCAN+rVV10 is usually too narrow, so it needn't be nearer the real one than the gap without."], "caution": "Some of these results are doubtful; see the notes after them.", "structure": {"cell": {"a": 5.621, "b": 11.016, "c": 5.702}, "sites": [["Bi", "4a", 0.016, 0.1102, 0], ["I", "4a", 0.0021, 0.368, 0.4776], ["O", "4a", 0.1177, 0.2189, 0.3859], ["O", "4a", 0.1531, 0.7017, 0.227], ["O", "4a", 0.2398, 0.001, 0.7359], ["O", "4a", 0.2418, 0.4315, 0.1342]], "relaxed_in": "r²SCAN+rVV10", "starting_structure": "a measured one from the Crystallography Open Database"}, "values": {"host_band_gap_eV": 3.54, "stable_charges": [1, 0], "further_charges_may_be_stable": true, "transition_levels": [{"charges": "+1/0", "above_valence_band_eV": null, "below_conduction_band_eV": null}], "formation_energy_with_fermi_level_at_valence_band_top_eV": {"+1": -0.33, "0": null}, "formation_energy_with_fermi_level_in_mid_gap_eV": 1.45, "growth_for_these_energies": {"chemical_potentials_from_elements_at_0_K_eV": {"Li": -3.61}, "in_equilibrium_with": ["I₂ gas at 1000 K and 1 bar", "solid Bi₄O₇ from the Materials Project", "solid Li₅IO₆ from the Materials Project"]}, "unpaired_electrons": {"+1": 0, "0": 1}}, "ground_state": {"method": "r²SCAN+rVV10", "program": "our DFT code", "energy_above_hull_meV_per_atom": 0, "magnetic_order": "none"}, "notes_on_the_results": {"notes": ["Aligned by the mean electrostatic potential, HSE06's valence-band top lies 0.53 eV below r²SCAN+rVV10's, and its conduction-band bottom 0.27 eV above r²SCAN+rVV10's, whose gap is 2.74 eV with the supercell's settings. These values leave out spin–orbit coupling, which narrows the ground state's gap by 0.23 eV. Unless it is said below, a deep level stays put while those edges move, so its depth changes by that edge's shift.", "It isn't known whether the defect can turn negative.", "At a charge of +1, it has 3 O at 1.85 to 2.22 Å. At a charge of 0 the defect has the localised electron. 34% of its orbital is on one I, with 46% in all on three O nearby. The I's 5 bonds to O, of 1.83 to 2.53 Å, lengthen by between 0.02 and 0.37 Å. At one O, the angle between its two bonds closes from 141° to 116°. Farther out, one Li at 2.98 Å moves most, by 0.90 Å.", "By these energies the crystal can't form from I₂ and O₂ at 1000 K and 1 bar (−1.06 eV for I and −1.10 eV for O), so the growth that needs the least of those gases is taken, whether or not it is the best. From its element at 0 K, whatever else that would form, it costs 3.61 eV less.", "The following capture's numbers are only for information, and aren't settled, since the energy of one of its two charges isn't. At a charge of 0 the defect can capture a hole from the valence-band top, which frees 2.82 eV. The atoms then move, by 8.0 amu^½ Å in mass-weighted distance, and give 1.73 eV to phonons, so the emission peaks at 1.10 eV. Of that relaxation, 0.25 eV is the correction for the cell's size, mostly for the ions' polarisation beyond it. The motion and its forces are only those within the cell. By the forces that set off that motion, the phonons' mean energy is 40 meV, and so the Huang–Rhys factor is 43. That makes the band 0.62 eV wide at half its height in the cold, and 0.77 eV at 300 K. The two states' parabolas cross 0.18 eV up, which is the classical barrier to capture without light. Any error in HSE06's gap passes into these energies.", "At a charge of 0 the electron is loosely trapped. In our tests such ones came out up to 1.1 eV deeper than in HSE06, so that charge's energy and levels aren't settled.", "These numbers aren't settled, and are only for information. With the Fermi level at the valence-band top, the formation energy came out at 2.50 eV at a charge of 0. A localised carrier's energy is from an orbital of the distorted cell without it, and moves with its band edge from r²SCAN to HSE06. Counted from the valence-band top, the runs put the level (+1/0) at 2.83 eV.", "With the Fermi level less than 0.33 eV above the valence-band top its energy is below zero, so it would form until it had pushed the Fermi level back."], "on_the_method": {"known_error": "This sort of defect wasn't checked systematically, but donors' levels deeper than 0.1 eV were 0.4 eV from measured ones on average, and anion vacancies' 0.6 eV; formation energies were 0.5 eV off for Schottky and Frenkel pairs, nearly all in halides, and a like calculation of neutral oxygen vacancies was 0.8 eV off."}}, "run_times": {"this_property": ["Our DFT code, r²SCAN single point (24 atoms, 24 k-points): 15 s on 4 vCPUs (AMD EPYC).", "Our DFT code, r²SCAN single point (24 atoms, 120 k-points): 10 s on 16 vCPUs (AMD EPYC).", "Our DFT code, r²SCAN single point with band energies, 3 runs (24 atoms, 24 k-points): from 13 s (bands at 48 k-points) to 21 s (bands at 61 k-points) on 16 vCPUs, summing to 54 s.", "Our DFT code, HSE06 single point with band energies (24 atoms, 24 k-points, bands at 4 k-points): 2.8 min on 16 vCPUs (AMD EPYC).", "Our DFT code, r²SCAN single point with band energies (24 atoms, 75 k-points, bands at 4 k-points): 31 s on 4 vCPUs (AMD EPYC).", "Our DFT code, r²SCAN DFPT Γ-point phonons, permittivity and Born charges with their ground state (24 atoms, 24 k-points, further k-points of its own for the field's response): 1.8 min on 16 vCPUs (AMD EPYC).", "Our DFT code, r²SCAN DFPT Γ-point phonons with their ground state (24 atoms, 100 k-points): 3.3 min on 16 vCPUs (AMD EPYC).", "pydefect, finite-size charge corrections, 12 runs: 2 to 6 s each on 4 vCPUs (Intel Xeon), summing to 32 s.", "Its runs, timed or not, include those on the perfect crystal, and any on an element, but not those behind its hull of competing phases."]}}